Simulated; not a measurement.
{"formula": "Sr2OsO5(OH)", "space_group": "P1", "property": "refractive index and optical absorption", "method": {"name": "r²SCAN by independent particles, moved to HSE06's gap, without excitons, local fields, phonons or spin–orbit coupling", "program": "dft", "known_error": "We have no test on magnets, and in our tests on 54 other crystals with direct gaps over 1.2 eV, it missed the refractive index measured below the gap by 3% on average."}, "notes": ["Spin–orbit coupling, which is left out, may change the gap and this spectrum.", "The onsets share the error of HSE06's gap. In our one test on a magnet of a 4d or 5d metal HSE06's gap was about 2 eV wider than the measured one, and in 44 magnetic insulators of 3d metals it missed by 0.7 eV on average.", "The remaining notes are on the crystal's structure and ground state.", "The magnetic orders were compared without spin–orbit coupling, which is strong on Os, and can change which is lowest.", "r²SCAN can choose the wrong magnetic order, or give one to a crystal that really has none."], "caution": "Some of these results are doubtful; see the notes after them.", "structure": {"cell": {"a": 5.177, "b": 5.652, "c": 5.976, "alpha": 95.21, "beta": 116.13, "gamma": 115.63}, "sites": [["Sr", "1a", 0, 0, 0], ["Sr", "1a", 0.0096, 0.5623, 0.4792], ["Os", "1a", 0.5145, 0.2772, 0.7435], ["O", "1a", 0.0338, 0.5642, 0.0799], ["O", "1a", 0.0856, 0.0508, 0.4569], ["O", "1a", 0.451, 0.9866, 0.8947], ["O", "1a", 0.4656, 0.4467, 0.981], ["O", "1a", 0.5736, 0.5652, 0.5981], ["O", "1a", 0.7354, 0.181, 0.6321], ["H", "1a", 0.2128, 0.579, 0.0555]], "relaxed_in": "r²SCAN", "starting_structure": "a calculated one from the Alexandria database"}, "values": {"refractive_index_at_long_wavelengths": 2.15, "electronic_permittivity": 4.63, "refractive_index_at_589_nm": 2.29, "refractive_index_at_589_nm_by_polarisation": {"at 50° from c": 2.21, "at 8° from b": 2.3, "at 37° from a": 2.35}, "birefringence_at_long_wavelengths": 0.202, "birefringence_at_589_nm": 0.143, "abbe_number": null, "onset_of_direct_absorption_at_1_per_μm_eV": 1.7, "onset_above_band_gap_eV": 0.05, "onset_of_direct_absorption_at_10_per_μm_eV": 2.41, "direct_absorption_at_589_nm_per_μm": 2.0, "efficiency_of_an_ideal_solar_cell_0.5_μm_thick_by_direct_absorption_percent": 20.5}, "ground_state": {"method": "r²SCAN", "program": "dft", "energy_above_hull_meV_per_atom": 0, "magnetic_order": "antiferromagnetic"}, "notes_on_the_results": {"notes": ["Every transition is moved up by 1.23 eV, which makes the least direct gap 1.66 eV, as in HSE06. That is also its band gap, to within 0.02 eV.", "The transition across r²SCAN's least direct gap is forbidden or nearly so: its Kane energy 2|p|²/m is under 0.01 eV. No transition at that point up to 3.0 eV higher has a mean Kane energy of 1 eV.", "Some polarisation reaches 1 per μm at 1.67 eV, and at 2.04 eV all of them do, a spread of 0.37 eV. The first polarisation lies at 32° from b and the last at 18° from a, 57° apart. In between, the strongest absorption falls back to 1.5 per μm, at 1.90 eV.", "Up to 9 eV, the mean ε₂, smoothed by 0.1 eV, has peaks of 1.7 at 2.4 eV and 6.1 at 4.5 eV.", "Light of 589 nm lies above the direct gap, so the index there is the real part of a complex one, which we haven't tested and which can change fast with the wavelength. The mean index doesn't rise from 656 nm to 486, where it is 2.28 and 1.91, so it has no Abbe number.", "Sunlight (AM1.5G) offers 24.2 mA/cm² above the band gap of 1.65 eV, of which a film 500 nm thick on a mirror, with no reflection at its front, absorbs 16.6. With only the radiative loss of a perfect absorber with that gap, a film's efficiency would be 20.5%. That is as uncertain as the absorption near the edge.", "The shift exceeds the gap that it corrects, so the strength of the absorption near the edge is uncertain. Where that absorption is strong, the index is uncertain too, even at long wavelengths. In a magnet one shift for all transitions is crude, and those within an ion's own shell, which colour many such crystals, are missing. If p, d or f levels of Os form a band edge, spin–orbit coupling mixes them, which can brighten a weak or forbidden transition, though not one that parity forbids, and can shrink the spread between polarisations.", "HSE06 can hold up moments and open a false gap in a compound of a 4d or 5d metal that is really a metal, as many ruthenates and molybdates are.", "The remaining notes are on the crystal's structure and ground state.", "Without a U, the gap in r²SCAN of a compound with moments on an open d shell can be several times too narrow."]}, "run_times": {"this_property": ["HSE06 single point with band energies (20 atoms, 30 k-points, bands at 6 k-points, spin-polarised): 44 s on 16 vCPUs (AMD EPYC).", "r²SCAN single point with independent-particle optics (20 atoms, 168 k-points, 84-point k-mesh for the optics, 162 bands, k·p interpolation between the k-points, spin-polarised): 90 s on 16 vCPUs (AMD EPYC).", "r²SCAN single point with independent-particle optics (20 atoms, 168 k-points, 1 k-point for the optics, 54 empty bands, spin-polarised): 1.9 min on 16 vCPUs (Intel Xeon).", "Together these used 67 vCPU-minutes."]}}